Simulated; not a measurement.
{"case": "F as an interstitial at the interface of C49-TiSi₂(021) on Si(110)", "method": "The results below are calculated by density functional theory, and not measured. Each follows the name of its functional. The learned potential PET-MAD relaxed 334 starting structures. From its lowest, the roomiest holes and displacements of the best, r²SCAN in our DFT code (PAW, 500 eV, Gaussian smearing of 0.1 eV) relaxed 32 to 0.02 eV/Å on a shifted 3×3 k-mesh, and gave the listed sites' values on 5×5. The slab has a dipole correction. Its two ends are held, at the distance that PET-MAD's relaxation or else the clean cell gave, unless r²SCAN's stress across it was over 0.3 GPa and so reset that. HSE06, also in our DFT code, ran on the whole cell at r²SCAN's structures. Its value is its difference from r²SCAN on 3×3, added to r²SCAN's. Taking that on 2×2 instead moves the energies and shifts that are given by up to 0.02 eV. For 2 of HSE06's sites our DFT code warned that a state with a gap or unpaired electrons might lie lower, which wasn't pursued. Band edges are the bulk crystal's in the same functional, placed in the cell by the potential at its atoms. For the lower density, only each region's lowest site, and any undistorted rival of a distorted one, were relaxed again by r²SCAN in a wider cell, with spin where they had it and values on 2×3. The meshes leave a change of under about 0.03 eV between the densities unresolved. A site has spin only where a moment is given. Nothing has spin–orbit coupling.", "check_against_measurements": "This method failed its check against measurements: r²SCAN missed 14 segregation and partition energies at silicides and germanides by 0.46 eV (root mean square), against 0.28 eV for guessing zero, though nearly all of those rest on one study each and about half weren't at equilibrium. Its shifts at the lowest site missed 22 measured changes in the effective barrier, mostly at unknown densities of dopant, by 0.26 eV, against 0.29 eV for guessing no change, and had the right sign for only 11 of the 15 that were 0.1 eV or more. No measurement tested the segregation energy from the semiconductor's interior, which site is lowest, the barriers themselves, or any value in HSE06 or at the lower density.", "numerical_checks": "In 24 cases at contacts, r²SCAN single points in VASP came within 0.08 eV of our DFT code's for one segregation energy each and any shift, and a finer k-mesh moved those by up to 0.04 eV. A longer search found no lower site for that energy but for a form of Se in Si that only a dense sheet can take. A slab thinner by a fifth moved four dopants' energies at one contact by up to 0.07 eV from the semiconductor's interior and 0.13 eV from the metal's.", "limits": "This is one ordered interface at 0 K, with one dopant atom in each cell. It has no steps, dislocations, vacancies, clusters or second phases, which can dominate a real sample, and nothing tests whether so much of the dopant would dissolve.", "interface": "Calculated figures here are r²SCAN's, unless another method is named. C49-TiSi₂ (space group Cmcm, with a = 3.53, b = 13.52 and c = 3.57 Å before straining) is laid with its (021) face on Si(110), and its [−1 0 0] direction along the semiconductor's [0 0 1]. The semiconductor has r²SCAN's own lattice, and the contact is strained to fit it, by +2.9% along that direction and +0.8% across it. That leaves it under a mean tension of 3.5 GPa, which a relaxed film lacks. That stress lowers a dopant's energy inside the contact by about 0.11 eV for each 5 Å³ that it adds, and does the opposite for one that shrinks the crystal. This orientation was picked because it fits a small cell, and needn't be the one in which a real film grows. The Si ends in a plane of 8 Si. The next plane has 1 Si, and the one over it 3 Si. The bonds from the semiconductor to the contact, up to 1.2 times the sum of the covalent radii, are 12 Si–Ti of 2.58 to 3.14 Å and 5 Si–Si of 2.30 to 2.45 Å. The slab has 29 Å of the semiconductor under 16 Å of the contact. The contact's far face is held on the strained crystal's sites, and is bare. Hydrogen closes every bond of the semiconductor's far face. The learned potential PET-MAD searched over where each crystal ends and how the two lie, with single atoms of Ti and Si added or removed, and r²SCAN relaxed 10 of its lowest structures. The lowest of those was taken. Short anneals with that potential then found no lower arrangement of the same atoms. The search may have missed a lower structure, and kept only abrupt ones, so any mixing or further reaction of the two crystals is left out. The structure wasn't compared with a measured one.", "definitions": "The segregation energy is that of the cell with F on the lowest site found at the interface, less that with it on the lowest found in one side's interior, both as an interstitial. It is negative where the dopant prefers the interface, which reaches from about 3.8 Å under the boundary to 3.2 Å over it. The boundary is the height at which Si, below, meets C49-TiSi₂. The energies in sites count from that lowest site at the interface. Every cell is neutral and has one dopant, so in an interior too the dopants form a sheet. Its carriers can pass to the other side, 1 to 2 nm away, so that reference isn't a bulk crystal's at a set Fermi level. The shift is the doped cell's barrier for electrons less the clean cell's, from the electrostatic potential at the deep atoms of each side, so that it includes any band bending in the first 1 to 2 nm. The barrier for holes changes by as much the other way. A barrier lies between the Fermi level and a band edge of bulk Si, and is negative where the Fermi level is in that band. F was also tried in place of Si or Ti, with DFT only where the potential put that near the lowest. Sites that replace different atoms are compared at the chemical potentials that the crystals Si and TiSi₂ set.", "warnings": ["In r²SCAN the fit leaves C49-TiSi₂ under a mean tension of 3.5 GPa, which can move a misfitting dopant's energy there by tenths of an eV from a relaxed film's.", "Some of these results are doubtful; see the notes after them."], "dopant_density_in_1e14_per_cm2": 1.19, "segregation_energy_eV": {"from the interior of Si": {"r2SCAN": -2.42, "HSE06": -2.36}, "from the interior of C49-TiSi₂": {"r2SCAN": -3.69, "HSE06": -3.72}}, "electron_barrier_shift_eV": {"r2SCAN": -0.12, "HSE06": -0.13}, "lowest_site_at_the_interface": {"relaxed_in": "r2SCAN", "place": "the interface", "sort": "as an interstitial", "height_over_the_boundary_A": 0.1, "neighbours": "1 Si at 1.76 Å and 2 Ti at 2.21 to 2.49 Å"}, "partition_energy_eV": {"inside C49-TiSi₂ less inside Si": {"r2SCAN": 1.27, "HSE06": 1.36}}, "barriers_eV": {"r2SCAN": {"clean": {"for electrons": 0.41, "for holes": 0.37}, "doped": {"for electrons": 0.29, "for holes": 0.49}}, "HSE06": {"clean": {"for electrons": 0.56, "for holes": 0.59}, "doped": {"for electrons": 0.43, "for holes": 0.72}}}, "at_a_lower_density_in_r2SCAN": {"dopant_density_in_1e14_per_cm2": 0.6, "segregation_energy_eV": {"from the interior of Si": -2.39, "from the interior of C49-TiSi₂": -3.65}, "electron_barrier_shift_eV": -0.05, "neighbours_at_the_interface": "1 Si at 1.76 Å and 2 Ti at 2.19 to 2.48 Å"}, "over_all_sorts_of_site_in_r2SCAN": {"lowest_sort": {"at the interface": "as an interstitial", "inside Si": "as an interstitial", "inside C49-TiSi₂": "in place of Si"}, "segregation_energy_eV": {"from the interior of Si": -2.42, "from the interior of C49-TiSi₂": -2.65}, "electron_barrier_shift_eV": -0.12}, "sites": [{"relaxed_in": "r2SCAN", "place": "the interior of Si", "sort": "as an interstitial", "height_over_the_boundary_A": -17.2, "neighbours": "2 Si at 1.76 Å", "counts_as_the_interface": false, "energy_eV": {"r2SCAN": 2.42, "HSE06": 2.36}, "raises_the_upper_ends_levels_against_the_lowers_by_eV": {"r2SCAN": 0.52}}, {"relaxed_in": "r2SCAN", "place": "the interior of Si", "sort": "as an interstitial", "height_over_the_boundary_A": -16.2, "neighbours": "2 Si at 1.75 Å", "counts_as_the_interface": false, "energy_eV": {"r2SCAN": 2.49}, "raises_the_upper_ends_levels_against_the_lowers_by_eV": {"r2SCAN": 0.49}}, {"relaxed_in": "r2SCAN", "place": "the interface", "sort": "as an interstitial", "height_over_the_boundary_A": -1.8, "neighbours": "1 Si at 1.64 Å", "largest_move_of_another_atom_A": 1.2, "counts_as_the_interface": true, "energy_eV": {"r2SCAN": 0.81}, "electron_barrier_shift_eV": {"r2SCAN": -0.26}}, {"relaxed_in": "r2SCAN", "place": "the interface", "sort": "as an interstitial", "height_over_the_boundary_A": -0.2, "neighbours": "1 Si at 1.69 Å and 1 Ti at 2.20 Å", "counts_as_the_interface": true, "energy_eV": {"r2SCAN": 0.54}, "electron_barrier_shift_eV": {"r2SCAN": -0.07}}, {"relaxed_in": "r2SCAN", "place": "the interface", "sort": "as an interstitial", "height_over_the_boundary_A": 0.1, "neighbours": "1 Si at 1.81 Å and 1 Ti at 2.07 Å", "counts_as_the_interface": true, "energy_eV": {"r2SCAN": 0.89}, "electron_barrier_shift_eV": {"r2SCAN": 0.0}}, {"relaxed_in": "r2SCAN", "place": "the interface", "sort": "as an interstitial", "height_over_the_boundary_A": 0.1, "neighbours": "1 Si at 1.76 Å and 2 Ti at 2.21 to 2.49 Å", "counts_as_the_interface": true, "energy_eV": {"r2SCAN": 0.0, "HSE06": 0.0}, "electron_barrier_shift_eV": {"r2SCAN": -0.12, "HSE06": -0.13}}, {"relaxed_in": "r2SCAN", "place": "the interior of C49-TiSi₂", "sort": "as an interstitial", "height_over_the_boundary_A": 8.1, "neighbours": "1 Si at 1.69 Å and 2 Ti at 2.10 to 2.21 Å", "counts_as_the_interface": false, "energy_eV": {"r2SCAN": 3.77}}, {"relaxed_in": "r2SCAN", "place": "the interior of C49-TiSi₂", "sort": "in place of Si", "height_over_the_boundary_A": 8.9, "neighbours": "3 Ti at 2.08 to 2.24 Å", "replaces_atom": 179, "moved_off_that_site_A": 1.0, "counts_as_the_interface": false, "energy_eV": {"r2SCAN": 2.65}}, {"relaxed_in": "r2SCAN", "place": "the interior of C49-TiSi₂", "sort": "as an interstitial", "height_over_the_boundary_A": 9.6, "neighbours": "1 Si at 1.70 Å and 2 Ti at 2.07 to 2.18 Å", "largest_move_of_another_atom_A": 0.6, "counts_as_the_interface": false, "energy_eV": {"r2SCAN": 3.69, "HSE06": 3.72}}], "change_in_an_electrons_potential_energy": {"about": "In r²SCAN, with the dopant on that lowest site: the median over the other atoms in slices of 4 Å, against the deep atoms of Si.", "height_over_the_boundary_A": [-30, -27, -22, -17, -13, -9, -6, -2, 2, 6, 10, 14, 16], "eV": [0.0, 0.0, 0.0, 0.0, 0.0, 0.0, -0.01, 0.05, 0.11, 0.12, 0.12, 0.12, 0.12]}, "structures": {"about": "Cartesian positions in Å, both relaxed in r²SCAN. The doped one has the lowest site at the interface, and began from PET-MAD's relaxed structure. Atoms count from 1.", "cell": [[7.6993, 5.4442, 0.0], [-7.6993, 5.4442, 0.0], [0.0, 0.0, 60.3723]], "boundary_z": 37.36, "held_atoms": [1, 2, 3, 4, 13, 14, 15, 16, 25, 26, 27, 28, 37, 38, 39, 40, 49, 50, 51, 52, 53, 54, 55, 56, 190, 191, 193, 194, 208, 209, 211, 212, 226, 227, 229, 230], "clean": ["Si -1.937 8.172 7.717", "Si -3.861 4.068 7.717", "Si 7.688 5.440 9.626", "Si -1.936 6.799 9.626", "Si 1.914 2.717 11.548", "Si -0.011 9.523 11.548", "Si 3.839 5.439 13.472", "Si 1.914 1.356 13.472", "Si -1.936 2.718 15.397", "Si 3.839 4.078 15.397", "Si -0.010 5.439 17.322", "Si 5.764 6.801 17.322", "Si 1.913 2.728 7.717", "Si -0.012 9.512 7.717", "Si 3.838 5.440 9.626", "Si 1.913 1.355 9.626", "Si -1.936 2.718 11.548", "Si 3.838 4.078 11.548", "Si -0.011 5.439 13.473", "Si 5.763 6.801 13.472", "Si 1.914 8.162 15.396", "Si -0.011 4.079 15.397", "Si -3.860 5.440 17.321", "Si 1.914 6.800 17.321", "Si 1.913 8.172 7.717", "Si -0.012 4.067 7.717", "Si -3.861 5.440 9.626", "Si 1.913 6.799 9.626", "Si -1.936 8.162 11.548", "Si -3.861 4.078 11.548", "Si 7.688 5.439 13.471", "Si -1.936 6.801 13.472", "Si 1.914 2.718 15.397", "Si -0.011 9.523 15.396", "Si 3.839 5.439 17.322", "Si 1.914 1.357 17.322", "Si -1.937 2.728 7.717", "Si 3.838 4.068 7.717", "Si -0.011 5.440 9.626", "Si 5.763 6.800 9.626", "Si 1.914 8.162 11.548", "Si -0.011 4.078 11.548", "Si -3.861 5.439 13.472", "Si 1.914 6.801 13.472", "Si -1.935 8.162 15.397", "Si -3.860 4.079 15.397", "Si 7.689 5.440 17.320", "Si -1.935 6.801 17.322", "H -1.936 7.305 6.500", "H -3.862 4.935 6.500", "H 1.913 1.861 6.501", "H -0.012 10.379 6.500", "H 1.913 7.305 6.500", "H -0.012 4.935 6.501", "H -1.936 1.861 6.501", "H 3.838 4.935 6.501", "Si 1.914 8.162 19.245", "Si -0.010 4.079 19.248", "Si -3.860 5.440 21.171", "Si 1.915 6.800 21.169", "Si -1.934 8.161 23.096", "Si -3.860 4.079 23.096", "Si 7.689 5.441 25.011", "Si -1.935 6.800 25.022", "Si 1.916 2.719 26.953", "Si -0.009 9.522 26.929", "Si 3.842 5.436 28.877", "Si 1.915 1.363 28.883", "Si -1.944 2.722 30.797", "Si 3.851 4.063 30.800", "Si -1.935 8.162 19.246", "Si -3.860 4.079 19.246", "Si 7.689 5.440 21.167", "Si -1.935 6.800 21.171", "Si 1.915 2.718 23.099", "Si -0.010 9.523 23.089", "Si 3.841 5.439 25.023", "Si 1.915 1.358 25.025", "Si -1.938 2.720 26.947", "Si 3.841 4.078 26.949", "Si -0.011 5.435 28.881", "Si 5.762 6.803 28.871", "Si 1.909 8.163 30.771", "Si -0.017 4.080 30.818", "Si -1.935 2.718 19.246", "Si 3.840 4.079 19.247", "Si -0.010 5.439 21.173", "Si 5.764 6.801 21.171", "Si 1.915 8.162 23.092", "Si -0.010 4.079 23.099", "Si -3.861 5.440 25.021", "Si 1.915 6.799 25.016", "Si -1.934 8.160 26.947", "Si -3.862 4.082 26.947", "Si 7.690 5.448 28.841", "Si -1.933 6.797 28.873", "Si 1.913 2.721 30.821", "Si -0.007 9.532 30.751", "Si 1.915 2.718 19.247", "Si -0.010 9.523 19.244", "Si 3.840 5.439 21.172", "Si 1.915 1.357 21.173", "Si -1.935 2.718 23.096", "Si 3.840 4.078 23.097", "Si -0.010 5.439 25.026", "Si 5.764 6.802 25.021", "Si 1.916 8.160 26.937", "Si -0.010 4.077 26.953", "Si -3.863 5.441 28.875", "Si 1.915 6.795 28.858", "Si -1.920 8.156 30.798", "Si -3.868 4.080 30.800", "Si -0.016 5.416 32.767", "Si -1.931 1.365 32.726", "Si 1.970 8.216 34.485", "Si 0.027 4.072 34.738", "Si -3.828 5.177 36.768", "Si 1.849 7.325 36.621", "Si -3.853 5.446 32.722", "Si 1.914 6.763 32.666", "Si -2.017 8.195 34.639", "Si -3.829 4.114 34.658", "Si 0.054 10.661 36.359", "Si -2.172 6.932 36.632", "Si -0.839 9.582 38.281", "Si 3.836 5.439 32.712", "Si 1.926 1.373 32.760", "Si -1.928 2.738 34.653", "Si 3.776 4.157 34.702", "Si 0.058 5.795 36.368", "Si -1.783 1.261 36.507", "Si -0.927 5.861 38.452", "Si -0.009 0.020 32.652", "Si -1.951 6.802 32.733", "Si 1.923 2.638 34.775", "Si -0.028 9.418 34.446", "Si 3.695 5.748 36.577", "Si -5.761 6.617 36.711", "Si -0.884 2.389 38.343", "Si 3.460 3.811 37.837", "Ti -5.907 4.203 38.712", "Ti -2.708 4.162 39.197", "Si 3.177 4.163 40.140", "Si -0.045 4.115 39.810", "Ti -4.298 4.145 41.910", "Ti -1.010 4.147 42.243", "Si 5.409 4.145 40.952", "Si 4.766 4.153 43.231", "Si 1.624 4.154 42.867", "Si 0.838 9.595 41.258", "Si -0.685 9.585 44.054", "Si -5.241 4.147 44.416", "Ti 1.734 5.842 38.792", "Ti 5.031 5.885 39.145", "Si -4.489 6.006 39.908", "Si -0.051 0.528 39.714", "Ti 3.397 5.990 41.942", "Ti 6.713 5.953 42.242", "Si -2.392 5.982 40.961", "Si -2.950 5.960 43.251", "Si -6.068 5.946 42.853", "Si 0.809 5.967 41.312", "Si -0.700 5.972 44.057", "Si 2.452 5.966 44.427", "Ti 1.697 2.385 38.980", "Ti -2.565 7.814 39.154", "Si 3.210 7.746 39.802", "Si 0.053 7.771 39.653", "Ti -4.312 7.763 41.951", "Ti -0.957 7.783 42.200", "Si -2.394 2.307 40.921", "Si -2.949 2.338 43.232", "Si 1.637 7.789 42.833", "Si 0.769 2.312 41.362", "Si -0.705 2.331 44.064", "Si 2.441 2.332 44.429", "Ti -2.641 4.148 45.071", "Ti 0.670 4.152 45.345", "Si -1.275 9.592 46.350", "Si 3.281 4.152 45.997", "Ti -0.986 4.150 48.174", "Ti 2.315 4.150 48.453", "Si 0.960 9.592 47.187", "Si 0.353 9.594 49.489", "Si 4.948 4.151 49.139", "Si -3.594 4.150 47.578", "Ti 0.708 4.150 51.285", "Ti 3.945 4.150 51.566", "Si -5.113 4.150 50.340", "Si -5.576 4.150 52.676", "Si -1.013 9.594 52.303", "Si -1.942 4.149 50.745", "Si -3.331 4.150 53.500", "Si -0.195 4.150 53.872", "Ti 5.056 5.967 45.069", "Ti 0.673 0.514 45.343", "Si -1.281 5.969 46.355", "Si -4.418 5.962 45.999", "Ti 6.713 5.965 48.174", "Ti -5.383 5.964 48.455", "Si 0.956 5.967 47.187", "Si 0.351 5.966 49.490", "Si -2.754 5.965 49.140", "Si 4.107 5.963 47.577", "Ti 0.708 0.521 51.285", "Ti -3.752 5.963 51.568", "Si 2.586 5.966 50.338", "Si 2.124 5.965 52.676", "Si -1.013 5.965 52.303", "Si 5.756 5.965 50.746", "Si 4.368 5.965 53.500", "Si -0.195 0.521 53.872", "Ti -2.647 7.779 45.061", "Ti 0.677 7.780 45.339", "Si -1.287 2.333 46.361", "Si 3.283 7.781 45.998", "Ti -0.986 7.781 48.173", "Ti 2.317 7.780 48.454", "Si 0.953 2.332 47.187", "Si 0.351 2.336 49.490", "Si -2.751 2.336 49.141", "Si -3.595 7.779 47.579", "Ti 0.707 7.780 51.285", "Ti 3.947 7.779 51.566", "Si 2.587 2.335 50.339", "Si 2.124 2.336 52.676", "Si -1.013 2.336 52.303", "Si -1.943 7.779 50.749", "Si -3.331 7.780 53.500", "Si -0.195 7.780 53.872"], "doped": ["Si -1.937 8.172 7.590", "Si -3.861 4.068 7.590", "Si 7.688 5.440 9.498", "Si -1.936 6.799 9.498", "Si 1.910 2.725 11.419", "Si -0.014 9.530 11.423", "Si 3.833 5.456 13.345", "Si 1.908 1.373 13.347", "Si -1.944 2.742 15.269", "Si 3.831 4.103 15.273", "Si -0.022 5.472 17.195", "Si 5.753 6.834 17.198", "Si 1.913 2.728 7.590", "Si -0.012 9.512 7.589", "Si 3.838 5.440 9.499", "Si 1.913 1.355 9.499", "Si -1.939 2.725 11.419", "Si 3.835 4.086 11.424", "Si -0.017 5.456 13.345", "Si 5.758 6.817 13.347", "Si 1.906 8.186 15.269", "Si -0.019 4.103 15.273", "Si -3.871 5.472 17.193", "Si 1.903 6.833 17.197", "Si 1.913 8.172 7.589", "Si -0.012 4.067 7.590", "Si -3.861 5.440 9.498", "Si 1.913 6.799 9.498", "Si -1.939 8.169 11.418", "Si -3.864 4.086 11.423", "Si 7.683 5.456 13.344", "Si -1.941 6.817 13.347", "Si 1.906 2.742 15.269", "Si -0.019 9.547 15.271", "Si 3.828 5.472 17.195", "Si 1.903 1.390 17.198", "Si -1.937 2.728 7.590", "Si 3.838 4.068 7.590", "Si -0.011 5.440 9.499", "Si 5.763 6.800 9.499", "Si 1.910 8.169 11.418", "Si -0.014 4.086 11.424", "Si -3.866 5.456 13.344", "Si 1.908 6.817 13.347", "Si -1.944 8.186 15.269", "Si -3.869 4.103 15.271", "Si 7.678 5.472 17.193", "Si -1.946 6.833 17.197", "H -1.936 7.305 6.373", "H -3.862 4.935 6.373", "H 1.913 1.861 6.373", "H -0.012 10.379 6.372", "H 1.913 7.305 6.373", "H -0.012 4.935 6.373", "H -1.936 1.861 6.373", "H 3.838 4.935 6.373", "Si 1.901 8.202 19.119", "Si -0.024 4.120 19.124", "Si -3.876 5.489 21.041", "Si 1.898 6.849 21.047", "Si -1.953 8.219 22.970", "Si -3.879 4.135 22.967", "Si 7.669 5.505 24.886", "Si -1.956 6.866 24.898", "Si 1.892 2.792 26.826", "Si -0.032 9.595 26.808", "Si 3.816 5.517 28.757", "Si 1.888 1.444 28.757", "Si -1.968 2.803 30.685", "Si 3.822 4.156 30.685", "Si -1.948 8.203 19.119", "Si -3.874 4.119 19.120", "Si 7.673 5.489 21.041", "Si -1.951 6.850 21.047", "Si 1.896 2.776 22.972", "Si -0.028 9.580 22.967", "Si 3.819 5.504 24.899", "Si 1.894 1.423 24.900", "Si -1.961 2.791 26.826", "Si 3.818 4.152 26.829", "Si -0.039 5.514 28.757", "Si 5.738 6.881 28.756", "Si 1.877 8.245 30.661", "Si -0.047 4.170 30.698", "Si -1.949 2.758 19.120", "Si 3.826 4.120 19.123", "Si -0.027 5.488 21.047", "Si 5.748 6.850 21.049", "Si 1.896 8.218 22.968", "Si -0.029 4.136 22.976", "Si -3.882 5.505 24.885", "Si 1.893 6.864 24.896", "Si -1.957 8.234 26.822", "Si -3.885 4.152 26.809", "Si 7.665 5.525 28.720", "Si -1.959 6.879 28.750", "Si 1.884 2.813 30.691", "Si -0.035 9.619 30.637", "Si 1.901 2.759 19.120", "Si -0.024 9.564 19.120", "Si 3.824 5.488 21.046", "Si 1.899 1.406 21.048", "Si -1.954 2.774 22.972", "Si 3.821 4.136 22.975", "Si -0.032 5.503 24.901", "Si 5.743 6.866 24.901", "Si 1.891 8.231 26.817", "Si -0.035 4.149 26.831", "Si -3.889 5.523 28.723", "Si 1.886 6.874 28.745", "Si -1.951 8.246 30.676", "Si -3.896 4.157 30.632", "Si -0.051 5.518 32.644", "Si -1.959 1.454 32.627", "Si 1.917 8.274 34.432", "Si -0.018 4.188 34.615", "Si -3.880 5.621 36.203", "Si 1.845 7.329 36.568", "Si -3.887 5.550 32.517", "Si 1.886 6.858 32.571", "Si -2.040 8.305 34.520", "Si -3.863 4.168 34.395", "Si 0.001 10.731 36.291", "Si -2.061 7.093 36.546", "Si -0.832 9.582 38.240", "Si 3.808 5.530 32.604", "Si 1.891 1.474 32.630", "Si -1.946 2.815 34.573", "Si 3.749 4.253 34.591", "Si 0.033 5.837 36.317", "Si -1.812 1.340 36.447", "Si -0.950 5.812 38.423", "Si -0.032 0.109 32.542", "Si -1.980 6.902 32.614", "Si 1.874 2.769 34.628", "Si -0.052 9.523 34.350", "Si 3.694 5.762 36.514", "Si -5.876 6.801 36.573", "Si -0.877 2.360 38.344", "Si 3.455 3.842 37.816", "Ti -5.958 4.097 38.792", "Ti -2.674 4.122 39.274", "Si 3.173 4.149 40.123", "Si -0.025 4.096 39.803", "Ti -4.295 4.119 41.915", "Ti -0.995 4.122 42.250", "Si 5.413 4.118 40.933", "Si 4.777 4.130 43.222", "Si 1.629 4.131 42.863", "Si 0.829 9.556 41.270", "Si -0.683 9.565 44.057", "Si -5.238 4.128 44.419", "Ti 1.729 5.846 38.780", "Ti 5.035 5.879 39.145", "Si -4.515 5.985 39.951", "Si -0.037 0.486 39.697", "Ti 3.402 5.962 41.947", "Ti 6.720 5.930 42.239", "Si -2.381 5.965 40.959", "Si -2.944 5.941 43.250", "Si -6.065 5.925 42.854", "Si 0.809 5.950 41.304", "Si -0.694 5.953 44.059", "Si 2.455 5.944 44.429", "Ti 1.716 2.357 38.957", "Ti -2.573 7.786 39.111", "Si 3.208 7.691 39.864", "Si 0.023 7.744 39.647", "Ti -4.309 7.741 41.943", "Ti -0.965 7.757 42.209", "Si -2.373 2.274 40.940", "Si -2.945 2.313 43.241", "Si 1.636 7.762 42.837", "Si 0.779 2.286 41.349", "Si -0.698 2.310 44.065", "Si 2.445 2.313 44.428", "Ti -2.639 4.131 45.070", "Ti 0.673 4.132 45.344", "Si -1.274 9.577 46.351", "Si 3.285 4.134 45.996", "Ti -0.983 4.138 48.175", "Ti 2.318 4.139 48.454", "Si 0.961 9.578 47.187", "Si 0.354 9.586 49.489", "Si 4.949 4.141 49.139", "Si -3.591 4.137 47.577", "Ti 0.708 4.146 51.286", "Ti 3.945 4.145 51.565", "Si -5.112 4.142 50.340", "Si -5.576 4.150 52.676", "Si -1.013 9.594 52.304", "Si -1.942 4.143 50.745", "Si -3.331 4.150 53.500", "Si -0.195 4.150 53.872", "Ti 5.058 5.948 45.071", "Ti 0.677 0.498 45.344", "Si -1.278 5.953 46.356", "Si -4.416 5.947 45.998", "Ti 6.716 5.954 48.175", "Ti -5.382 5.952 48.457", "Si 0.959 5.953 47.187", "Si 0.352 5.957 49.490", "Si -2.752 5.956 49.140", "Si 4.109 5.950 47.576", "Ti 0.708 0.516 51.286", "Ti -3.753 5.958 51.569", "Si 2.587 5.959 50.338", "Si 2.124 5.965 52.676", "Si -1.013 5.965 52.304", "Si 5.756 5.959 50.747", "Si 4.368 5.965 53.500", "Si -0.195 0.521 53.872", "Ti -2.645 7.760 45.062", "Ti 0.679 7.762 45.340", "Si -1.283 2.318 46.360", "Si 3.286 7.763 45.998", "Ti -0.984 7.768 48.174", "Ti 2.320 7.769 48.454", "Si 0.956 2.318 47.188", "Si 0.352 2.327 49.492", "Si -2.750 2.326 49.142", "Si -3.593 7.766 47.579", "Ti 0.707 7.775 51.285", "Ti 3.948 7.774 51.566", "Si 2.588 2.327 50.339", "Si 2.124 2.336 52.676", "Si -1.013 2.336 52.304", "Si -1.943 7.773 50.750", "Si -3.331 7.780 53.500", "Si -0.195 7.780 53.872", "F -3.886 4.376 37.446"]}, "notes_on_the_results": {"warnings": ["Inside C49-TiSi₂, r²SCAN puts F 1.05 eV lower in place of Si, so the main value from there isn't counted from its lowest site."]}, "run_times": ["r²SCAN relaxation in our DFT code, 35 runs (230 to 231 atoms): 335 to 1,010 s each on 16 vCPUs (AMD EPYC).", "search of the dopant's sites with the learned potential PET-MAD (230 atoms): 1,073 s on 16 vCPUs (Intel Xeon).", "r²SCAN single point in our DFT code, 20 runs (2 to 231 atoms): 3 to 922 s each on 16 vCPUs (AMD EPYC).", "r²SCAN relaxation in our DFT code, 8 runs (231 to 461 atoms): 479 to 1,422 s each on 32 vCPUs (AMD EPYC, Intel Xeon).", "r²SCAN single point in our DFT code, 6 runs (231 to 461 atoms): 305 to 741 s each on 32 vCPUs (AMD EPYC).", "HSE06 single point in our DFT code, 4 runs (230 to 231 atoms): 447 to 776 s each on 60 vCPUs (AMD EPYC, Intel Xeon).", "HSE06 single point in our DFT code, 4 runs (230 to 231 atoms): 243 to 333 s each on 32 vCPUs (AMD EPYC).", "r²SCAN band edges of a bulk crystal in our DFT code, 2 runs (2 atoms): 5 s each on 16 vCPUs (AMD EPYC).", "HSE06 band edges of a bulk crystal in our DFT code (2 atoms): 7 s on 16 vCPUs (AMD EPYC)."]}